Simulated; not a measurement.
{"material": "amorphous Hf₉₂Ge₈ oxide", "nominal_atomic_percent": {"Ge": 2.67, "Hf": 30.67, "O": 66.67}, "how_its_cells_were_made": "The learned potential PET-MAD-S 1.6 cooled 6 melts of about 100 atoms (starting temperature 4100 to 4400 K) at 91 to 97 K/ps, with its pressure corrected to DFT's, to 45% of their starting temperature, and then to 300 K in a few ps. VASP, in r²SCAN+rVV10 without spin, then relaxed each glass's atoms and volume at 0 K. Springs kept the hot anions from pairing. So fast a quench leaves more disorder than a real glass has, and the composition may really crystallise or unmix.", "cell": "Number 2 of 6. One cell's values scatter about the glass's.", "atoms_in_the_cell": {"Ge": 2, "Hf": 31, "O": 66}, "structure": {"method": "A learned potential's quench, last relaxed in r²SCAN+rVV10 by our DFT code.", "cubic_cell_side_angstrom": 10.745, "positions_angstrom": {"Ge": [[7.27, 0.99, 6.25], [1.86, 1.47, 3.23]], "Hf": [[4.04, 2.61, 0.77], [6.03, 2.74, 8.84], [8.17, 6.74, 9.55], [8.5, 10.68, 9.13], [2.22, 6.38, 7.17], [9.24, 3.06, 9.77], [5.43, 10.35, 0.35], [5.67, 6.8, 1.34], [10.24, 8.97, 3.99], [6.36, 9.22, 3.94], [0.38, 8.39, 10.46], [2.1, 3.69, 9.24], [9.78, 2.1, 3.87], [5.24, 8.92, 7.66], [10.15, 8.59, 7.31], [3.19, 0.7, 8.22], [2.98, 9.36, 2.2], [0.82, 1.17, 0.39], [10.54, 5.23, 4.25], [8.74, 7.27, 1.81], [4.43, 6.85, 4.64], [0.22, 1.49, 6.72], [2.48, 9.71, 5.39], [8.44, 10.65, 1.79], [4.96, 1.43, 3.5], [4.83, 4.07, 6.29], [9.96, 4.8, 7.19], [7.53, 6.85, 6.23], [7.48, 3.68, 2.14], [2.46, 5.85, 1.55], [4.9, 5.81, 9.15]], "O": [[4.68, 3.85, 10.02], [0.88, 1.27, 4.74], [5.9, 5.66, 5.51], [0.4, 3.01, 10.3], [9.98, 10.68, 7.73], [1.54, 8.93, 3.57], [4.09, 0.46, 1.58], [9.77, 6.66, 0.17], [9.92, 7.02, 3.45], [1.75, 2.3, 7.84], [7.85, 1.81, 8.98], [9.56, 0.93, 0.06], [1.09, 10.19, 10.12], [7.78, 3.44, 0.3], [9.9, 9.05, 1.26], [8.91, 1.24, 5.62], [7.28, 7.9, 0.6], [6.68, 2.52, 6.8], [1.27, 5.29, 2.99], [3.37, 5.34, 5.62], [0.46, 2.24, 2.34], [4.63, 8.64, 1.15], [10.6, 3.47, 5.45], [2.67, 1.69, 10.17], [8.73, 8.41, 5.64], [4.05, 6.29, 0.17], [4.53, 10.03, 9.25], [7.41, 5.69, 2.05], [8.78, 4.83, 8.97], [8.71, 5.37, 5.61], [1.85, 7.79, 1.03], [4.2, 8.96, 3.83], [8.16, 1.77, 2.63], [9.12, 6.8, 7.64], [6.35, 10.61, 2.39], [7.09, 10.43, 7.54], [6.69, 7.42, 8.16], [3.16, 2.55, 2.7], [5.9, 8.25, 5.76], [5.62, 2.88, 2.15], [9.24, 8.72, 9.27], [4.09, 10.21, 6.69], [0.9, 5.08, 8.38], [6.01, 4.59, 7.93], [2.52, 4.14, 0.52], [6.3, 0.38, 4.9], [4.0, 7.37, 8.11], [4.91, 2.83, 4.81], [4.37, 2.23, 7.78], [1.76, 0.06, 7.0], [6.52, 5.86, 10.33], [3.36, 4.86, 8.05], [9.92, 2.85, 7.83], [1.66, 0.17, 1.95], [5.44, 1.52, 10.39], [4.0, 6.17, 2.75], [8.19, 8.96, 3.06], [0.54, 6.08, 6.01], [0.45, 9.2, 5.73], [6.12, 7.36, 3.33], [3.19, 0.46, 4.09], [9.88, 0.06, 3.28], [9.23, 4.0, 3.22], [2.93, 7.8, 5.8], [0.96, 7.84, 8.38], [7.39, 10.33, 10.74]]}}, "density": {"method": "The volume that VASP's r²SCAN+rVV10 gave after the learned potential's quench.", "known_error": "It was 4% from the measured density (root mean square) in 45 oxide glasses and dense films.", "g_per_cm3": 9.01}, "thermal_conductivity": {"method": "Calculated by the harmonic theory of Allen and Feldman, in r²SCAN+rVV10 without spin, by our plane-wave PAW DFT code. That relaxed the cell's atoms again at its volume, to 0.003 eV/Å, and found its force constants by perturbation theory, at 500 eV and Γ. They were interpolated to 4×4×4 wavevectors, with the long-ranged forces of the Born charges. A mode's diffusivity sums its couplings to the others by the heat flux, and we gave that sum's delta function a Gaussian's standard deviation of 1.1 meV, which is four spacings of the lower half of the modes. The modes have Bose–Einstein statistics, and the structure is frozen at every temperature. Anharmonicity, the long free paths of sound waves, any electrons' heat and a film's interfaces are left out.", "known_error": "It usually reads low, and it failed its check on films. For about 55 bulk oxide glasses at room temperature, it gave a median 0.8 of the measured value, and 0.65 to 1.1 for eight in ten. About a quarter of those were measured as diffusivities, which we multiplied by our own heat capacities. For 19 oxide and nitride films the median was 0.8 too, but that range was 0.5 to 1.6, and it predicted the changes between one laboratory's films no better than assuming none. In–Zn and In–Ga–Zn oxides read 0.45 to 0.75, and no oxide of Hf or Zr could be checked. Other temperatures are nearly unchecked, and the cold values can be much lower still, as Si₃N₄'s was at 100 K.", "at_300_k_w_per_m_k": 0.831, "along_x_y_and_z_at_300_k_w_per_m_k": [0.818, 0.82, 0.856], "by_temperature_w_per_m_k": {"100 K": 0.415, "150 K": 0.568, "200 K": 0.684, "250 K": 0.769, "300 K": 0.831, "400 K": 0.909, "500 K": 0.953, "600 K": 0.979}}, "dielectric_response": {"method": "Perturbation theory in r²SCAN+rVV10 by our DFT code, on a shifted 2×2×2 mesh, with the ions' part from the harmonic modes at Γ. One soft mode can dominate that part in a cell.", "known_error": "These weren't themselves checked against measurements. In 356 oxide cells both constants were a median 2% above those of a method in VASP, whose static constant erred by about 25% against measured oxides. That one was 1.6 to 1.8 times too high for five of nine films with much La or Zr, and only 0.4 to 0.6 of the four highest measured constants, those of Nb₂O₅, SrTa₂O₆, LaLuO₃ and a bismuth borate.", "electronic_dielectric_constant": 4.26, "static_dielectric_constant": 18.1, "mean_born_charges_e": {"Ge": 3.64, "Hf": 5.0, "O": -2.46}}, "run_times": ["r²SCAN+rVV10 relaxation, perturbation theory with a field and Allen–Feldman sums in our DFT code (99 atoms): 878 s on 16 vCPUs (AMD EPYC)."]}